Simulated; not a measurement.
{"formula": "Na4Al3Ge3O12Br", "space_group": "P-43n", "property": "Bader charges", "method": {"name": "r²SCAN, with Bader's analysis of the density", "program": "our DFT code", "known_error": "In our tests on over 100 crystals, our DFT code's and VASP's mean charges of an element differed by 0.01 e in the median, and by about 0.3 e at most, in perchlorates, where our DFT code's match a calculation with all the electrons."}, "notes": ["A Bader charge is not an oxidation state: in a salt it's usually smaller, and in an alloy it also counts how the atoms share the space.", "Our own script averages the atoms' charges, and gives any maximum of the density on a bond between two like atoms of a non-metal or metalloid to those atoms.", "The remaining notes are on the crystal's structure and ground state.", "The gap in r²SCAN is typically 20 to 30% too narrow, by our tests."], "structure": {"cell": {"a": 9.091}, "sites": [["Na", "8e", 0.1807, 0.1807, 0.1807], ["Al", "6c", 0.25, 0.5, 0], ["Ge", "6d", 0.25, 0, 0.5], ["O", "24i", 0.0704, 0.3559, 0.6447], ["Br", "2a", 0, 0, 0]], "relaxed_in": "r²SCAN", "starting_structure": "a measured one from the Crystallography Open Database"}, "values": {"mean_charges_e": {"Na": 0.89, "Al": 2.57, "Ge": 2.52, "O": -1.5, "Br": -0.86}, "mean_basin_volumes_Å3": {"Na": 9.6, "Al": 3.6, "Ge": 8.0, "O": 19.8, "Br": 54.8}}, "ground_state": {"method": "r²SCAN", "program": "our DFT code", "energy_above_hull_meV_per_atom": 0, "magnetic_order": "none"}, "notes_on_the_results": {"notes": ["The basins leave out 3% of the cell, where the density is under 0.001 electrons per bohr³."]}, "run_times": {"this_property": ["Our DFT code, r²SCAN single point with Bader charges (46 atoms, 54 k-points): 22 s on 16 vCPUs (AMD EPYC)."]}}